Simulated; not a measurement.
{"formula": "Ba2Cu2CrF12", "space_group": "P-1", "property": "surface energy and work function", "of": {"face": "(-2 3 2)", "terminations": ["F (out of Ba2Cu2CrF12), with BaCuF5 (out of Ba2Cu2CrF12) at 1.36 Å, Ba2Cu2CrF9 (out of Ba2Cu2CrF12) at 2.71 Å and Ba2Cu2CrF12 at 4.08 Å beneath it as cut", "3 F (out of Ba2Cu2CrF12), with BaCuCrF7 (out of Ba2Cu2CrF12) at 1.34 Å, Ba2Cu2CrF11 (out of Ba2Cu2CrF12) at 2.70 Å and Ba2Cu2CrF12 at 4.07 Å beneath it as cut"]}, "method": {"name": "r²SCAN on a slab", "program": "dft"}, "notes": ["The cut isn't flat, but goes round some atoms.", "The cut breaks 21.6 Ba–F (2.71 to 3.14 Å) and 2.5 Cu–F (1.99 to 2.06 Å) bonds per nm², for the two new faces together.", "The slab's two sides differ, so its energy and stress are their means, and any pair of numbers is in the order of the terminations.", "The slab is bare and stoichiometric. A learned potential (PET-OMat) chose its cut and starting positions, from which r²SCAN relaxed it, with its middle held.", "The remaining notes are on the crystal's structure and ground state.", "Without a U, r²SCAN can turn an insulating oxide or halide with moments into a metal.", "r²SCAN can give a metal moments that are too large, or that the real one lacks, and can choose the wrong order."], "caution": "Some of these results are doubtful; see the notes after them.", "structure": {"cell": {"a": 5.255, "b": 6.916, "c": 7.333, "alpha": 64.81, "beta": 70.33, "gamma": 73.22}, "sites": [["Ba", "2i", 0.2088, 0.2945, 0.2718], ["Cu", "2i", 0.4492, 0.7218, 0.3306], ["Cr", "1a", 0, 0, 0], ["F", "2i", 0.0377, 0.7227, 0.0053], ["F", "2i", 0.0975, 0.8915, 0.2571], ["F", "2i", 0.245, 0.4625, 0.5477], ["F", "2i", 0.3292, 0.847, 0.5332], ["F", "2i", 0.3665, 0.0105, 0.8561], ["F", "2i", 0.4672, 0.407, 0.8629]], "relaxed_in": "r²SCAN", "starting_structure": "a guess, made by putting other elements into another crystal's structure, and relaxing or resizing it with learned potentials", "slab": {"atoms": 136, "thickness_A": 11.1, "surface_cell": {"a": 10.36, "b": 15.86, "gamma": 79.9}}}, "values": {"mean_surface_energy_J_per_m2": null, "work_function_eV": null}, "ground_state": {"method": "r²SCAN", "program": "dft", "energy_above_hull_meV_per_atom": 0, "magnetic_order": "ferrimagnetic", "kind_of_order_is_decided_in_this_method": false}, "notes_on_the_results": {"notes": ["More than 3.5 Å below the face, neighbouring atoms move 0.9 Å against each other as the slab relaxes, so it may no longer be a piece of this crystal. So its figures are unreliable, and none is given as a value.", "In r²SCAN+U (U = 1 eV on Cr) the crystal has a gap of 0.06 eV. Here it's relaxed and cut without the U, which our slabs keep only for closed shells, or for magnets with a clear gap. The slab's d or f electrons may still have settled in other orbitals than the crystal's, which isn't checked directly.", "The remaining notes are on the crystal's structure and ground state.", "The ground state's Fermi level lies about 0.2 eV below a gap of about 0.8 eV, with 1 hole between them for every 17 atoms."], "on_the_method": {"known_error": "None applies, since it gives no value."}}, "run_times": {"this_property": ["The learned potential PET-OMat, first guess at the structure, which DFT may not use (17 atoms): 11 s on 4 vCPUs (AMD EPYC).", "The learned potential PET-OMat, screening and relaxations of candidate slabs, 5 runs: from 8 s (at most 96 atoms) to 8.1 min (at most 152 atoms, 7 faces) on 16 vCPUs (AMD EPYC), summing to 19 min.", "r²SCAN relaxation in a fixed cell, 2 runs (spin-polarised, cell with vacuum): 2.0 min (51 atoms, 20 k-points, 8 steps) and 2.5 min (34 atoms, 42 k-points, 9 steps) on 16 vCPUs.", "r²SCAN relaxation in a fixed cell (136 atoms, 12 k-points, spin-polarised, cell with vacuum, 6 steps): 31 min on 32 vCPUs (Intel Xeon).", "r²SCAN single point, 5 runs (spin-polarised): from 66 s (17 atoms, 912 k-points) to 5.0 min (17 atoms, 1,128 k-points) on 16 vCPUs, summing to 17 min.", "r²SCAN single point (136 atoms, 24 k-points, spin-polarised, cell with vacuum): 31 min on 32 vCPUs (Intel Xeon).", "r²SCAN single point with band energies (34 atoms, 88 k-points, bands at 29 k-points, spin-polarised, cell with vacuum): 3.8 min on 16 vCPUs (Intel Xeon).", "Together these used 45 vCPU-hours.", "These runs were for 3 cuts of its faces together."]}}